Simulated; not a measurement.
{"formula": "C14H11CdClN4S", "space_group": "P-1", "property": "band gap", "method": {"name": "HSE06, without phonons or spin–orbit coupling, but for the values that name the coupling", "program": "dft", "known_error": "In our tests on 150 semiconductors to which it gave 1 to 4 eV, HSE06 missed the measured gap by 0.3 eV on average, and was up to about 1 eV too narrow in ionic ones."}, "notes": ["HSE06's band edges were sought on its k-mesh, at points where the ground state's bands lie at or near their edges, and where its own levels pointed to a narrower gap. So a place that symmetry doesn't fix is usually taken from those bands, and is only rough.", "Coordinates of k are in the reciprocal axes of the conventional cell."], "values": {"band_gap_eV": 2.97, "gap_type": "indirect", "valence_top_at": "zone-boundary point k = (0.5, −0.5, 0)", "conduction_bottom_at": "zone-boundary point k = (0, 0.5, 0)", "least_direct_gap_eV": 3.02, "least_direct_gap_at": "near k = (0.3, −0.5, 0.01)", "band_gap_with_spin_orbit_eV": 2.97}, "structure": {"cell": {"a": 8.266, "b": 9.539, "c": 10.586, "alpha": 69.95, "beta": 66.72, "gamma": 87.59}, "sites": [["Cd", "2i", 0.2241, 0.117, 0.3883], ["C", "2i", 0.117, 0.0307, 0.1036], ["C", "2i", 0.1258, 0.3368, 0.8321], ["C", "2i", 0.1366, 0.4791, 0.7362], ["C", "2i", 0.1669, 0.1907, 0.0705], ["C", "2i", 0.1678, 0.3161, 0.9531], ["C", "2i", 0.1922, 0.6029, 0.7597], ["C", "2i", 0.2329, 0.5834, 0.8766], ["C", "2i", 0.2485, 0.3876, 0.1022], ["C", "2i", 0.3033, 0.4683, 0.175], ["C", "2i", 0.3477, 0.6237, 0.1239], ["C", "2i", 0.3537, 0.4402, 0.3828], ["C", "2i", 0.3746, 0.0306, 0.6585], ["C", "2i", 0.3943, 0.6855, 0.2071], ["C", "2i", 0.3967, 0.593, 0.34], ["N", "2i", 0.215, 0.2374, 0.1579], ["N", "2i", 0.2206, 0.4411, 0.975], ["N", "2i", 0.3088, 0.3794, 0.3037], ["N", "2i", 0.3179, 0.0889, 0.57], ["H", "2i", 0.0221, 1.0027, 0.8198], ["H", "2i", 0.0847, 0.239, 0.8177], ["H", "2i", 0.1023, 0.4986, 0.6433], ["H", "2i", 0.1386, 0.0098, 0.0036], ["H", "2i", 0.1947, 0.9592, 0.1574], ["H", "2i", 0.202, 0.716, 0.6842], ["H", "2i", 0.276, 0.6772, 0.8942], ["H", "2i", 0.3475, 0.6976, 0.0208], ["H", "2i", 0.3538, 0.3611, 0.4848], ["H", "2i", 0.4283, 0.8055, 0.1692], ["H", "2i", 0.429, 0.6386, 0.4088], ["S", "2i", 0.4506, 0.9517, 0.784], ["Cl", "2i", 0.1019, 0.8412, 0.464]], "relaxed_in": "r²SCAN+rVV10", "starting_structure": "a measured one from the Crystallography Open Database"}, "ground_state": {"method": "r²SCAN+rVV10", "program": "dft", "energy_above_hull_meV_per_atom": 223, "band_gap_eV": 2.4, "magnetic_order": "none"}, "notes_on_the_results": {"notes": ["Spin–orbit coupling doesn't change the gap in r²SCAN on this structure, and so is taken not to change HSE06's."]}, "run_times": {"this_property": ["HSE06 single point with band energies (64 atoms, 12 k-points, bands at 7 k-points): 44 s on 32 vCPUs (AMD EPYC).", "r²SCAN single point, 2 runs (64 atoms): 10 s (18 k-points) and 28 s (64 k-points) on 16 vCPUs (AMD EPYC).", "r²SCAN single point with band energies, 3 runs (64 atoms, 18 k-points): from 16 s (bands at 15 k-points) to 31 s (bands at 68 k-points) on 16 vCPUs (AMD EPYC), summing to 67 s.", "r²SCAN+SOC single point with band energies (64 atoms, 18 k-points, with a search for the band edges over many further k-points): 32 s on 16 vCPUs (AMD EPYC).", "Together these used 60 vCPU-minutes.", "Of these, the runs added for a study of the band edges with spin–orbit coupling (methods run: r²SCAN, r²SCAN+SOC) used 37 vCPU-minutes.", "A calculation may also rest on runs that weren't added for it."]}}